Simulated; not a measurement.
{"formula": "Sr2RhGe", "space_group": "R3m", "property": "Bader charges", "method": {"name": "r²SCAN+rVV10, with Bader's analysis of the density", "program": "our DFT code", "known_error": "In our tests on over 100 crystals, our DFT code's and VASP's mean charges of an element differed by 0.01 e in the median, and by about 0.3 e at most, in perchlorates, where our DFT code's match a calculation with all the electrons."}, "notes": ["Sites are numbered by element in the order of the structure's list, and are given only where an element's atoms differ by 0.05 e or more.", "A Bader charge is not an oxidation state: in a salt it's usually smaller, and in an alloy it also counts how the atoms share the space.", "Our own script averages the atoms' charges, and gives any maximum of the density on a bond between two like atoms of a non-metal or metalloid to those atoms.", "Electrons between the atoms, as in an electride, count as an atom's unless the density has a maximum there."], "structure": {"cell": {"a": 4.276, "c": 24.602}, "sites": [["Sr", "3a", 0, 0, 0], ["Sr", "3a", 0, 0, 0.1684], ["Rh", "3a", 0, 0, 0.4174], ["Ge", "3a", 0, 0, 0.7509]], "relaxed_in": "r²SCAN+rVV10", "starting_structure": "a calculated one from the Alexandria database"}, "values": {"mean_charges_e": {"Sr": 0.95, "Rh": -1.29, "Ge": -0.61}, "charges_of_unlike_sites_e": {"Sr1": 0.92, "Sr2": 0.98}, "mean_basin_volumes_Å3": {"Sr": 36.6, "Rh": 30.6, "Ge": 26.0}}, "ground_state": {"method": "r²SCAN+rVV10", "program": "our DFT code", "energy_above_hull_meV_per_atom": 54, "magnetic_order": "none"}, "run_times": {"this_property": ["Our DFT code, r²SCAN+rVV10 single point with Bader charges (4 atoms, 2,048 k-points): 22 s on 4 vCPUs (AMD EPYC)."]}}